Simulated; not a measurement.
{"formula": "Cs2RbCdF6", "space_group": "Fm-3m", "property": "magnetocrystalline anisotropy and orbital moments", "method": {"name": "r²SCAN with spin–orbit coupling, by second variation with a local stand-in for r²SCAN's exchange–correlation kernel in the spins' response", "program": "dft", "known_error": "On 20 ferromagnetic metals in our tests, given their measured structures and orders, it had the measured easy direction for 15 and the anisotropy constant within a factor of two for 10, but another order can reverse its sign."}, "notes": ["These values belong to the calculated collinear order, which may well not be the real one, and another order would have others.", "The finest k-mesh has 216 points, with 122 empty bands and a smearing of 0.1 eV.", "By its cubic symmetry the crystal has no anisotropy of second order.", "The remaining notes are on the crystal's structure and ground state.", "Without a U, r²SCAN can turn an insulating oxide or halide with moments into a metal.", "r²SCAN can give a metal moments that are too large, or that the real one lacks, and can choose the wrong order."], "caution": "The crystal's structure or ground state is in some doubt; see the notes after the results.", "values": {"anisotropy_constant_MJ_per_m3": null}, "structure": {"cell": {"a": 9.477}, "sites": [["Cs", "8c", 0.25, 0.25, 0.25], ["Rb", "4a", 0, 0, 0], ["Cd", "4b", 0.5, 0.5, 0.5], ["F", "24e", 0.2754, 0, 0]], "relaxed_in": "r²SCAN", "starting_structure": "a calculated one from the Alexandria database"}, "ground_state": {"method": "r²SCAN", "program": "dft", "energy_above_hull_meV_per_atom": 20, "magnetic_order": "ferromagnetic", "kind_of_order_is_decided_in_this_method": false}, "notes_on_the_results": {"notes": ["None of the figures below is given as a value, since it is an oxide or a halide that comes out as a metal, which is often false and then spoils the anisotropy.", "Spin–orbit coupling is added to the collinear state by second variation. In r²SCAN the spin moments within atomic spheres are Cd 0.20, F 0.13 μB. The net spin moment gives μ₀M = 0.05 T.", "Orbital moments within atomic spheres, in second variation, with the spins along a, and positive where parallel to the atom's spin: Cd 0.026 μB.", "The remaining notes are on the crystal's structure and ground state.", "The magnetic order is undecided, since the lowest states are too close to rank with confidence.", "The Cd ions lie on a symmetry axis and, by a rough count from the net moment, may have their d level partly filled. Uniform strains that split it led to no clearly lower state, but no run started from a Jahn–Teller distortion that alternates from ion to ion. So r²SCAN could have missed a gap that needs such a distortion, or an order of the orbitals or charges."]}, "run_times": {"this_property": ["r²SCAN single point with force-theorem magnetic anisotropy (10 atoms, 6×6×6 k-mesh, spin-polarised): 57 s on 4 vCPUs (Intel Xeon)."]}}